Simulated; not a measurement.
{"material": "amorphous SiO₂/largely crystalline HfO₂ with an oxide layer of Zr, at 10.9×10¹⁴ cations/cm²", "family": "thinner and thicker dipole layers between amorphous silica and largely crystalline hafnia", "design": {"dopant": "Zr", "codopant": null, "share": 50, "cations": 12}, "added_cations_1e14_per_cm2": {"Zr": 10.88}, "method": "Learned potentials made this structure. NEP89 quenched the two films, and PET-MAD relaxed them, and then, with every mass set to 25 u, melted the middle of the stack at 5000 K, held it at 3200 K for 4.5 ps, cooled it to 1400 K in 9 ps and then to 100 K, and relaxed it. r²SCAN at 500 eV (PAW, Γ point, dipole correction) then relaxed it for up to 12 steps, towards 0.12 eV/Å. Atoms tagged 0 stayed where the potentials put them, and those tagged 2 moved as one body. The undoped stacks' and crystalline oxides' values were calculated beforehand in the DFT code, with the same PAW files. A threshold shift is the vacuum step of a blank, which is the same stack with a layer of HfO₂, less this stack's. The blank's layer has as many cations as this one. What HSE06 adds to the blank is taken from a blank with eight. No cell was tested for whether bonds still join the silica to the hafnia.", "check_against_measurements": "At this dose the method failed its check. With La, Al and Y, mean shifts from the blank were 0.37 V off, where predicting no shift gives 0.29, though the three came out in the measured order. From the stack with no layer, which wasn't the check's zero, they were 0.20 V off. The measured values were interpolated or scaled from other doses, and the other elements and quantities are unchecked at this one. No measured shift was compared for Zr.", "limits": "There is no silicon channel, gate metal or fixed charge, and the layer was put at the interface by hand. The potentials have no explicit long-range electrostatics. PET-MAD's energies favour large dipoles more than r²SCAN's do, so it probably exaggerates differences between layers. The slab's free faces can set its gap. The melt's height is fixed by an assumed volume for each oxide, which the added thickness mostly repeats.", "note": "This is one small glass. Its step scatters from glass to glass by 0.6 to 1.2 V, depending on the layer, so only the mean of many is a prediction. A state's shares are as the DFT code divides it among the atoms, and another division would give other shares.", "zero_of_the_shifts": "The blank only adds HfO₂ to HfO₂, which should shift nothing, yet its vacuum step lies 0.41 ± 0.05 V from that of the stack with no layer, for an unknown cause. So the zero of these shifts is unsure by about that much, and those from the blank were mostly more negative than the measured ones. This layer's mean shift is negative from the blank and positive from the stack with no layer, so the calculation doesn't show which way it moves a threshold.", "threshold_shift_of_all_cells_V": {"mean": -0.118, "standard_error": 0.066, "cells": 128, "mean_from_the_stack_with_no_layer": 0.292}, "r2SCAN": {"vacuum_step_hafnia_less_silica_eV": -1.977, "slab_gap_eV": 4.308, "highest_filled_state_shares": {"O": 0.96, "Si": 0.01, "Hf": 0.01, "Zr": 0.03}, "lowest_empty_state_shares": {"O": 0.39, "Si": 0.0, "Hf": 0.53, "Zr": 0.08}, "threshold_shift_V": -0.094, "largest_force_left_eV_per_angstrom": 0.092, "dopants": {"Zr": {"effective_coordination_number": 5.42, "oxygen_bond_angstrom": 2.085, "share_of_its_oxygens_on_Si": 0.32, "share_of_its_oxygens_on_Hf": 0.54}}, "Si_O_Si_bridges": 41, "oxygens_on_one_Si": 14, "O_O_bonds": 0}, "structure_from_the_learned_potentials": {"cell_angstrom": [10.5, 10.5, 31.0], "elements": "O O O Si O O Si Si O O O O O O Si O O Si Si O O O Si O O Si Si Si Si O O O Si Si O O O O O O O O O Si O Si O O O O O O Si Si Si O Si O Si O Si O O Si O Si Si O O O O O O O Hf Hf O O O Hf O O O Hf O Hf Hf O O O O Hf O Hf O O Hf O Hf O Hf O O Hf O Hf O O O O O O Hf O O O O Hf Hf Hf O O O O O Hf O Hf O O O Hf Hf Hf O O Hf O Hf O O O O O Zr Zr Zr Zr O O O O O Zr O O O O Zr Zr O Zr O Zr O O O Zr O O O O O O O O Zr Zr O O", "tags": "010101000100110001111001111100000010100001110011001100111000000011110011212111122111122221111111211112222122122221112211222111121211211221221121111111111111111111111111111111111111", "positions_angstrom": [[1.491, 1.993, 9.065], [2.126, 4.394, 10.34], [9.067, 2.102, 5.559], [5.108, 8.21, 12.252], [9.126, 8.83, 7.717], [3.685, 3.81, 16.254], [10.117, 4.784, 8.441], [3.852, 3.66, 6.728], [1.049, 8.034, 7.783], [4.733, 8.375, 10.671], [8.272, 7.332, 5.716], [5.706, 0.946, 8.286], [7.667, 2.301, 9.834], [0.209, 10.214, 9.114], [5.2, 6.271, 7.343], [8.322, 10.027, 5.521], [3.523, 3.583, 8.288], [1.179, 0.632, 9.996], [2.226, 5.789, 11.182], [2.526, 7.12, 10.237], [0.581, 8.707, 12.318], [2.605, 4.09, 5.816], [10.39, 8.672, 8.719], [4.626, 3.226, 13.036], [8.97, 7.038, 12.387], [8.45, 3.492, 10.668], [6.918, 0.094, 11.772], [9.697, 1.365, 12.466], [1.323, 4.971, 6.19], [8.034, 4.657, 5.913], [4.728, 7.453, 6.337], [4.507, 6.543, 8.79], [7.152, 0.854, 9.037], [3.943, 8.838, 6.633], [3.715, 8.473, 13.115], [4.949, 4.838, 6.638], [9.612, 4.443, 9.944], [9.481, 3.463, 7.737], [6.614, 1.457, 5.84], [8.233, 0.871, 7.818], [0.058, 4.29, 5.451], [7.172, 10.233, 10.183], [0.737, 6.104, 11.723], [3.783, 7.817, 9.469], [1.112, 4.947, 7.818], [1.286, 8.006, 6.171], [2.417, 10.244, 10.527], [3.734, 2.372, 10.623], [4.82, 10.1, 6.206], [6.773, 6.34, 7.604], [9.293, 2.815, 11.905], [10.067, 7.801, 10.034], [9.26, 3.594, 6.12], [5.319, 1.043, 6.696], [2.709, 3.082, 9.584], [6.241, 9.349, 12.539], [4.392, 1.96, 12.064], [9.29, 6.03, 7.801], [9.034, 8.709, 6.092], [0.013, 8.662, 5.443], [8.076, 6.075, 6.72], [2.578, 8.879, 5.782], [1.52, 6.485, 5.693], [8.101, 0.973, 6.195], [0.469, 0.907, 11.513], [7.482, 4.204, 15.483], [10.346, 7.458, 11.613], [8.386, 0.403, 12.422], [3.565, 8.89, 8.212], [4.25, 2.17, 6.3], [3.402, 0.943, 12.821], [3.27, 5.652, 12.405], [6.823, 5.508, 24.851], [0.15, 5.718, 19.616], [4.111, 5.745, 24.951], [4.519, 9.402, 21.194], [2.805, 8.81, 20.022], [2.344, 4.086, 21.633], [0.83, 10.333, 21.486], [4.227, 1.842, 24.99], [8.135, 0.393, 24.993], [1.136, 2.314, 16.119], [10.114, 3.696, 20.995], [9.472, 9.401, 21.167], [5.851, 0.411, 21.481], [6.892, 7.435, 24.164], [1.328, 3.701, 23.382], [5.189, 7.458, 25.384], [10.408, 3.625, 24.97], [7.976, 5.819, 19.624], [7.045, 8.052, 17.452], [5.004, 2.076, 20.123], [2.066, 0.212, 17.466], [8.157, 1.856, 17.795], [8.227, 1.45, 22.612], [2.817, 5.852, 19.566], [9.485, 9.215, 24.786], [8.12, 8.524, 19.879], [3.983, 5.377, 21.223], [5.148, 3.684, 21.404], [8.561, 2.405, 20.862], [7.951, 8.193, 25.557], [8.238, 6.318, 23.02], [9.101, 5.244, 24.545], [5.618, 2.091, 23.557], [1.719, 0.034, 19.61], [2.641, 2.251, 23.909], [4.821, 5.532, 23.136], [3.528, 0.658, 20.487], [2.256, 5.157, 24.388], [2.905, 0.134, 25.15], [8.41, 9.148, 23.076], [6.313, 4.013, 23.403], [7.824, 7.064, 14.857], [3.286, 9.635, 22.822], [9.286, 3.32, 18.578], [10.184, 6.904, 25.03], [4.1, 9.071, 24.62], [6.503, 7.234, 19.315], [9.319, 5.256, 17.996], [4.558, 3.792, 25.465], [5.419, 0.152, 25.111], [7.946, 3.432, 24.449], [0.219, 9.008, 19.315], [10.338, 7.474, 21.521], [9.18, 5.572, 21.304], [3.72, 3.384, 19.199], [9.312, 1.936, 24.327], [9.882, 9.146, 15.958], [0.133, 0.487, 24.938], [7.732, 4.085, 21.869], [3.345, 5.539, 17.473], [6.755, 0.252, 23.485], [1.456, 7.336, 20.175], [6.968, 2.294, 19.494], [2.804, 7.485, 24.846], [1.614, 0.355, 23.417], [1.457, 2.01, 19.247], [1.22, 6.962, 23.639], [5.725, 8.906, 23.217], [0.317, 1.972, 22.915], [0.003, 5.286, 22.991], [0.762, 8.931, 23.753], [10.231, 5.098, 16.16], [6.119, 6.849, 16.013], [8.964, 9.171, 17.95], [2.821, 7.99, 15.329], [5.428, 9.899, 17.534], [4.641, 1.221, 17.982], [4.079, 6.274, 15.393], [9.734, 0.641, 17.454], [10.259, 1.532, 14.013], [2.407, 6.778, 21.921], [9.835, 7.164, 15.446], [7.595, 2.707, 16.093], [4.869, 8.686, 16.017], [7.591, 5.199, 16.803], [9.558, 7.228, 17.495], [2.827, 2.396, 17.486], [7.512, 5.825, 12.944], [7.469, 4.55, 11.419], [1.4, 3.921, 19.81], [6.183, 4.883, 14.741], [3.743, 4.609, 14.06], [5.265, 6.21, 17.934], [5.38, 9.072, 19.3], [5.211, 7.023, 20.869], [2.263, 9.835, 12.509], [1.782, 4.11, 14.042], [5.804, 6.831, 12.726], [5.879, 1.325, 11.834], [7.301, 0.027, 17.569], [1.739, 4.265, 17.848], [1.151, 7.124, 14.695], [9.049, 0.603, 20.112], [1.964, 9.823, 14.726], [0.672, 0.322, 15.933], [0.181, 3.555, 14.829], [8.62, 4.356, 14.294], [2.427, 7.28, 17.17]]}, "structure_after_r2SCAN": {"cell_angstrom": [10.5, 10.5, 31.0], "elements": "O O O Si O O Si Si O O O O O O Si O O Si Si O O O Si O O Si Si Si Si O O O Si Si O O O O O O O O O Si O Si O O O O O O Si Si Si O Si O Si O Si O O Si O Si Si O O O O O O O Hf Hf O O O Hf O O O Hf O Hf Hf O O O O Hf O Hf O O Hf O Hf O Hf O O Hf O Hf O O O O O O Hf O O O O Hf Hf Hf O O O O O Hf O Hf O O O Hf Hf Hf O O Hf O Hf O O O O O Zr Zr Zr Zr O O O O O Zr O O O O Zr Zr O Zr O Zr O O O Zr O O O O O O O O Zr Zr O O", "tags": "010101000100110001111001111100000010100001110011001100111000000011110011212111122111122221111111211112222122122221112211222111121211211221221121111111111111111111111111111111111111", "positions_angstrom": [[1.491, 1.993, 9.065], [2.069, 4.386, 10.283], [9.067, 2.102, 5.559], [5.048, 8.248, 12.168], [9.126, 8.83, 7.717], [3.548, 3.932, 15.922], [10.117, 4.784, 8.441], [3.852, 3.66, 6.728], [1.049, 8.034, 7.783], [4.688, 8.441, 10.601], [8.272, 7.332, 5.716], [5.706, 0.946, 8.286], [7.653, 2.296, 9.81], [0.186, 10.214, 9.092], [5.2, 6.271, 7.343], [8.322, 10.027, 5.521], [3.523, 3.583, 8.288], [1.159, 0.644, 9.94], [2.199, 5.805, 11.065], [2.461, 7.143, 10.129], [0.549, 8.768, 12.204], [2.605, 4.09, 5.816], [10.39, 8.672, 8.719], [4.622, 3.244, 12.938], [9.081, 7.046, 12.538], [8.419, 3.52, 10.594], [6.884, 0.078, 11.717], [9.632, 1.371, 12.341], [1.323, 4.971, 6.19], [8.034, 4.657, 5.913], [4.728, 7.453, 6.337], [4.507, 6.543, 8.79], [7.152, 0.854, 9.037], [3.943, 8.838, 6.633], [3.662, 8.515, 13.009], [4.949, 4.838, 6.638], [9.64, 4.435, 9.94], [9.481, 3.463, 7.737], [6.614, 1.457, 5.84], [8.233, 0.871, 7.818], [0.058, 4.29, 5.451], [7.171, 10.2, 10.146], [0.724, 6.113, 11.638], [3.759, 7.818, 9.428], [1.112, 4.947, 7.818], [1.286, 8.006, 6.171], [2.416, 10.285, 10.443], [3.723, 2.372, 10.573], [4.82, 10.1, 6.206], [6.773, 6.34, 7.604], [9.22, 2.846, 11.861], [9.99, 7.792, 10.015], [9.26, 3.594, 6.12], [5.319, 1.043, 6.696], [2.69, 3.08, 9.557], [6.203, 9.352, 12.503], [4.388, 1.968, 11.998], [9.29, 6.03, 7.801], [9.034, 8.709, 6.092], [0.013, 8.662, 5.443], [8.076, 6.075, 6.72], [2.578, 8.879, 5.782], [1.52, 6.485, 5.693], [8.101, 0.973, 6.195], [0.423, 0.942, 11.425], [7.265, 4.243, 15.241], [10.354, 7.471, 11.576], [8.354, 0.384, 12.348], [3.565, 8.89, 8.212], [4.25, 2.17, 6.3], [3.416, 0.952, 12.772], [3.302, 5.722, 12.216], [6.599, 5.791, 24.396], [-0.036, 5.979, 19.178], [3.887, 6.028, 24.496], [4.315, 9.657, 20.753], [2.617, 9.059, 19.612], [2.154, 4.338, 21.201], [0.606, 10.612, 21.04], [4.004, 2.125, 24.536], [7.911, 0.676, 24.538], [0.986, 2.495, 15.806], [9.946, 3.998, 20.594], [9.269, 9.669, 20.718], [5.642, 0.692, 21.036], [6.669, 7.718, 23.71], [1.105, 3.984, 22.927], [4.966, 7.741, 24.929], [10.185, 3.908, 24.516], [7.823, 6.088, 19.184], [6.885, 8.218, 17.085], [4.84, 2.326, 19.685], [1.974, 0.419, 17.11], [8.083, 1.973, 17.544], [8.014, 1.719, 22.168], [2.61, 6.049, 19.179], [9.262, 9.499, 24.331], [7.948, 8.783, 19.453], [3.78, 5.628, 20.801], [4.964, 3.954, 20.97], [8.403, 2.708, 20.472], [7.728, 8.476, 25.103], [8.014, 6.601, 22.565], [8.877, 5.528, 24.09], [5.394, 2.375, 23.103], [1.53, 0.268, 19.179], [2.418, 2.535, 23.454], [4.598, 5.815, 22.681], [3.34, 0.92, 20.03], [2.033, 5.441, 23.933], [2.682, 0.417, 24.695], [8.186, 9.432, 22.621], [6.089, 4.297, 22.948], [7.614, 7.127, 14.596], [3.065, 9.926, 22.369], [9.193, 3.536, 18.178], [9.96, 7.188, 24.576], [3.877, 9.355, 24.166], [6.322, 7.475, 18.944], [9.185, 5.473, 17.542], [4.334, 4.076, 25.01], [5.195, 0.436, 24.656], [7.722, 3.715, 23.994], [0.03, 9.227, 18.876], [10.141, 7.755, 21.077], [8.992, 5.868, 20.855], [3.558, 3.672, 18.738], [9.089, 2.22, 23.873], [9.684, 9.343, 15.459], [-0.09, 0.77, 24.483], [7.542, 4.365, 21.431], [3.213, 5.655, 17.175], [6.531, 0.535, 23.03], [1.272, 7.58, 19.704], [6.812, 2.553, 19.118], [2.58, 7.768, 24.392], [1.391, 0.639, 22.962], [1.298, 2.251, 18.855], [0.997, 7.246, 23.184], [5.502, 9.189, 22.763], [0.081, 2.254, 22.452], [-0.217, 5.573, 22.554], [0.539, 9.215, 23.299], [10.041, 5.297, 15.684], [5.947, 6.967, 15.728], [8.801, 9.296, 17.495], [2.694, 8.124, 15.17], [5.295, 10.142, 17.118], [4.518, 1.462, 17.608], [3.906, 6.384, 15.186], [9.643, 0.75, 17.115], [10.171, 1.572, 13.868], [2.186, 7.035, 21.476], [9.704, 7.389, 14.894], [7.369, 2.761, 15.854], [4.716, 8.815, 15.712], [7.406, 5.28, 16.513], [9.412, 7.415, 16.981], [2.652, 2.552, 17.136], [7.41, 5.849, 12.794], [7.423, 4.625, 11.231], [1.196, 4.172, 19.382], [5.992, 4.967, 14.492], [3.687, 4.67, 13.872], [5.126, 6.357, 17.646], [5.22, 9.33, 18.881], [5.001, 7.311, 20.475], [2.25, 9.879, 12.399], [1.701, 4.168, 13.718], [5.714, 6.848, 12.567], [5.866, 1.319, 11.753], [7.179, 0.192, 17.152], [1.52, 4.492, 17.418], [1.107, 7.215, 14.435], [8.847, 0.904, 19.646], [1.85, 9.928, 14.506], [0.505, 0.493, 15.584], [0.063, 3.715, 14.493], [8.373, 4.358, 14.024], [2.278, 7.446, 16.992]]}, "run_times": ["melt and quench of 2 cells with the learned potential PET-MAD, 64 runs (180 atoms): 3,702 to 5,894 s each on 4 vCPUs (AMD EPYC, Intel Xeon).", "r²SCAN relaxation, 128 runs (180 atoms): 91 to 1,520 s each on 16 vCPUs (AMD EPYC, Intel Xeon).", "HSE06 single point, 4 runs (180 atoms): 464 to 622 s each on 16 vCPUs (AMD EPYC)."]}